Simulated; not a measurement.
{"material": "amorphous Sn₃₇In₂₇Si₂₂Ga₁₄ oxide", "nominal_atomic_percent": {"Ga": 5.01, "In": 9.66, "O": 64.22, "Si": 7.87, "Sn": 13.24}, "how_its_cells_were_made": "The learned potential PET-MAD-S 1.6 cooled 6 melts of about 98 atoms (starting temperature 3700 to 4200 K) at 81 to 92 K/ps, with its pressure corrected to DFT's, to 45% of their starting temperature, and then to 300 K in a few ps. VASP, in r²SCAN+rVV10 without spin, then relaxed each glass's atoms and volume at 0 K. Springs kept the hot anions from pairing. So fast a quench leaves more disorder than a real glass has, and the composition may really crystallise or unmix.", "cell": "Number 2 of 6. One cell's values scatter about the glass's.", "atoms_in_the_cell": {"Ga": 5, "In": 9, "O": 63, "Si": 8, "Sn": 13}, "structure": {"method": "A learned potential's quench, last relaxed in r²SCAN+rVV10 by our DFT code.", "cubic_cell_side_angstrom": 10.86, "positions_angstrom": {"Ga": [[10.7, 9.46, 8.62], [1.13, 3.09, 3.11], [9.7, 1.1, 3.2], [4.52, 10.61, 8.36], [5.06, 7.64, 3.56]], "In": [[2.29, 4.56, 9.34], [7.36, 10.12, 3.6], [7.04, 1.23, 0.73], [4.49, 1.26, 3.01], [9.36, 6.21, 5.79], [4.95, 7.35, 8.49], [4.48, 9.84, 0.57], [0.95, 6.18, 3.62], [9.11, 2.82, 9.63]], "O": [[6.92, 2.08, 5.52], [5.58, 3.11, 3.33], [9.39, 2.41, 4.47], [2.56, 8.27, 6.92], [4.75, 6.74, 6.54], [6.51, 8.37, 4.38], [5.28, 7.59, 1.67], [2.09, 2.19, 0.19], [9.04, 8.35, 5.78], [0.42, 7.75, 8.42], [0.78, 2.15, 5.87], [2.84, 6.07, 2.73], [4.81, 0.43, 4.96], [7.76, 7.05, 2.32], [0.77, 4.29, 4.44], [2.94, 2.81, 3.19], [9.74, 5.95, 1.04], [6.78, 10.76, 10.04], [5.93, 5.31, 8.69], [10.43, 4.61, 6.79], [6.98, 8.54, 8.43], [2.96, 0.15, 7.22], [7.88, 1.37, 2.7], [4.5, 9.07, 9.51], [5.27, 4.12, 6.18], [2.83, 8.46, 1.06], [5.65, 0.96, 7.56], [1.99, 3.02, 7.98], [10.1, 1.79, 8.0], [3.87, 0.57, 9.95], [3.21, 0.01, 2.0], [0.51, 10.04, 1.34], [0.54, 7.12, 5.8], [10.71, 4.06, 10.17], [3.08, 4.89, 5.21], [9.48, 1.4, 0.23], [8.13, 3.38, 7.88], [0.37, 1.61, 2.42], [0.88, 0.05, 9.34], [7.28, 8.5, 0.19], [9.47, 10.26, 3.82], [7.24, 10.5, 5.75], [9.15, 9.6, 9.48], [7.16, 3.05, 10.58], [3.81, 6.16, 9.82], [4.85, 2.0, 0.98], [1.48, 5.84, 0.01], [8.1, 4.37, 2.47], [4.43, 4.86, 1.16], [5.05, 9.26, 6.83], [6.8, 5.92, 0.19], [1.94, 5.72, 7.56], [5.15, 5.84, 4.14], [8.1, 4.39, 5.44], [0.59, 8.19, 3.38], [4.05, 3.34, 9.8], [1.65, 10.23, 4.61], [3.6, 8.65, 3.95], [0.09, 10.2, 6.88], [0.68, 4.43, 1.95], [9.69, 6.12, 3.72], [7.49, 6.56, 6.71], [5.96, 10.58, 2.06]], "Si": [[0.14, 5.03, 0.56], [6.08, 0.81, 6.03], [8.82, 5.81, 2.39], [1.39, 7.25, 7.24], [6.79, 7.24, 1.04], [7.59, 9.39, 9.71], [3.67, 1.99, 10.69], [4.52, 5.45, 5.68]], "Sn": [[1.94, 9.47, 2.62], [3.25, 6.58, 0.81], [6.89, 4.68, 7.1], [4.07, 4.43, 3.08], [0.55, 0.85, 0.37], [9.5, 2.86, 6.4], [5.69, 4.4, 10.45], [1.16, 1.07, 7.55], [7.5, 3.14, 3.91], [7.04, 8.55, 6.38], [3.37, 9.68, 5.72], [1.5, 4.06, 6.3], [10.73, 9.21, 5.09]]}}, "density": {"method": "The volume that VASP's r²SCAN+rVV10 gave after the learned potential's quench.", "known_error": "It was 4% from the measured density (root mean square) in 45 oxide glasses and dense films.", "g_per_cm3": 5.39}, "thermal_conductivity": {"method": "Calculated by the harmonic theory of Allen and Feldman, in r²SCAN+rVV10 without spin, by our plane-wave PAW DFT code. That relaxed the cell's atoms again at its volume, to 0.003 eV/Å, and found its force constants by perturbation theory, at 500 eV and Γ. They were interpolated to 4×4×4 wavevectors, with the long-ranged forces of the Born charges. A mode's diffusivity sums its couplings to the others by the heat flux, and we gave that sum's delta function a Gaussian's standard deviation of 1.2 meV, which is four spacings of the lower half of the modes. The modes have Bose–Einstein statistics, and the structure is frozen at every temperature. Anharmonicity, the long free paths of sound waves, any electrons' heat and a film's interfaces are left out.", "known_error": "It usually reads low, and it failed its check on films. For about 55 bulk oxide glasses at room temperature, it gave a median 0.8 of the measured value, and 0.65 to 1.1 for eight in ten. About a quarter of those were measured as diffusivities, which we multiplied by our own heat capacities. For 19 oxide and nitride films the median was 0.8 too, but that range was 0.5 to 1.6, and it predicted the changes between one laboratory's films no better than assuming none. In–Zn and In–Ga–Zn oxides read 0.45 to 0.75, and no oxide of Hf or Zr could be checked. Other temperatures are nearly unchecked, and the cold values can be much lower still, as Si₃N₄'s was at 100 K.", "at_300_k_w_per_m_k": 0.724, "along_x_y_and_z_at_300_k_w_per_m_k": [0.706, 0.726, 0.741], "by_temperature_w_per_m_k": {"100 K": 0.416, "150 K": 0.544, "200 K": 0.628, "250 K": 0.685, "300 K": 0.724, "400 K": 0.773, "500 K": 0.8, "600 K": 0.816}}, "dielectric_response": {"method": "Perturbation theory in r²SCAN+rVV10 by our DFT code, on a shifted 2×2×2 mesh, with the ions' part from the harmonic modes at Γ. One soft mode can dominate that part in a cell.", "known_error": "These weren't themselves checked against measurements. In 356 oxide cells both constants were a median 2% above those of a method in VASP, whose static constant erred by about 25% against measured oxides. That one was 1.6 to 1.8 times too high for five of nine films with much La or Zr, and only 0.4 to 0.6 of the four highest measured constants, those of Nb₂O₅, SrTa₂O₆, LaLuO₃ and a bismuth borate.", "electronic_dielectric_constant": 3.58, "static_dielectric_constant": 12.7, "mean_born_charges_e": {"Ga": 2.96, "In": 3.3, "O": -1.95, "Si": 3.28, "Sn": 4.01}}, "run_times": ["r²SCAN+rVV10 relaxation, perturbation theory with a field and Allen–Feldman sums in our DFT code (98 atoms): 524 s on 16 vCPUs (AMD EPYC)."]}